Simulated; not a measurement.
{"formula": "MgPd2In6", "space_group": "C2/m", "property": "electric field gradients and quadrupole couplings", "method": {"name": "r²SCAN", "program": "our DFT code", "known_error": "In our tests on 74 crystals, 83 quadrupole couplings of various elements lay typically 10% from the measured ones, and within 25% four times in five, though small ones can be far off."}, "notes": ["The gradients are for atoms at rest. Vzz is the tensor's principal value of largest size. A coupling is the size of eQVzz/h, for the isotope's tabulated quadrupole moment Q (Stone, IAEA, INDC(NDS)-0833, 2021). A site's number counts its element's sites in the structure's order.", "Spin–orbit coupling is left out, which can move the gradients at and beside In. In our tests it moved some heavy elements' by next to nothing, and Bi's in Bi₂Se₃ by over half.", "The gradient at Pd is what is left of large parts that cancel. In our repeats of gradients over 0.3 × 10²¹ V/m² that passed our other checks, our DFT code's and VASP's sizes differed by over a quarter at 3 of 36 sites of Pd and 12 of 55 of Pt."], "caution": "Some of these results are doubtful; see the notes after them.", "structure": {"cell": {"a": 13.438, "b": 4.286, "c": 8.864, "beta": 128.76}, "sites": [["Mg", "2a", 0, 0, 0], ["Pd", "4i", 0.4253, 0, 0.7728], ["In", "4i", 0.0131, 0, 0.6736], ["In", "4i", 0.2643, 0, 0.3801], ["In", "4i", 0.3069, 0, 0.9483]], "relaxed_in": "r²SCAN", "starting_structure": "a calculated one from the Alexandria database"}, "values": {"sites": {"Mg": {"Vzz_1e21_V_per_m2": 2.33, "asymmetry": 0.54, "isotope": "25Mg", "quadrupole_coupling_size_MHz": 11.2, "highest_NQR_line_MHz": 3.21}, "Pd": {"Vzz_1e21_V_per_m2": -1.97, "asymmetry": 0.78, "isotope": "105Pd", "quadrupole_coupling_size_MHz": 31.4, "highest_NQR_line_MHz": 8.62}, "In1": {"Vzz_1e21_V_per_m2": -12.6, "asymmetry": 0.39, "Vzz_axis": "towards a neighbouring Mg", "isotope": "115In", "quadrupole_coupling_size_MHz": 234, "highest_NQR_line_MHz": 38.6}, "In2": {"Vzz_1e21_V_per_m2": -13.3, "asymmetry": 0.85, "Vzz_axis": "towards a neighbouring Pd", "isotope": "115In", "quadrupole_coupling_size_MHz": 248, "highest_NQR_line_MHz": 38.7}, "In3": {"Vzz_1e21_V_per_m2": -12.7, "asymmetry": 0.06, "Vzz_axis": "at 28° to its shortest bond (to Pd)", "isotope": "115In", "quadrupole_coupling_size_MHz": 238, "highest_NQR_line_MHz": 39.6}}}, "ground_state": {"method": "r²SCAN", "program": "our DFT code", "energy_above_hull_meV_per_atom": 25, "magnetic_order": "none"}, "notes_on_the_results": {"notes": ["By Löwdin's projections, In1's p orbital along the axis of Vzz holds 0.80 electrons, and the two across it 0.58 each on average; In2's p orbital along the axis of Vzz holds 0.80 electrons, and the two across it 0.58 each on average; In3's p orbital along the axis of Vzz holds 0.85 electrons, and the two across it 0.64 each on average. These counts move charge from anions to cations, so they compare only between sites with like neighbours, and to about 0.03 electron. In our tests such counts followed large changes of a gradient, but not always those of about 10%.", "At Mg and Pd, a coarser mesh of k-points may change the gradient by up to a quarter, or by 0.04 × 10²¹ V/m² where it is small.", "Where the asymmetry is near 1, Vzz's sign and axis say little."]}, "run_times": {"this_property": ["Our DFT code, r²SCAN single point with electric field gradients, 2 runs (9 atoms): 17 s (1,029 k-points) and 29 s (1,944 k-points) on 16 vCPUs (AMD EPYC).", "Our DFT code, r²SCAN single point (9 atoms, 480 k-points): 16 s on 16 vCPUs (AMD EPYC).", "Together these used 17 vCPU-minutes."]}}